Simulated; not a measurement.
{"material": "TiNBr on ZnPS₃", "family": "stacked monolayers of unlike semiconductors", "design": {"first": "ZnPS3", "second": "TiNBr"}, "what": "The band offsets of one monolayer on another. The barrier for an electron is the second sheet's conduction edge less the first's, and for a hole the first's valence edge less the second's. Where a sheet's two faces are of different elements, the one named last faces the other sheet. A polar sheet's free structure may be given either way up. No sheet's stability was tested. Structures are Cartesian, in Å.", "method": "Each free sheet is relaxed in r²SCAN+rVV10 within its structure type, after a rough relaxation in PBEsol. Its band edges against the vacuum are HSE06's, with r²SCAN's shift by spin–orbit coupling. A slightly strained common cell, relaxed in r²SCAN+rVV10, adds the dipole that joining makes. It stands for a twisted or incommensurate stack, on which the spacing and binding depend. The sheets' mixing of states and screening of each other are left out, as are excitons, and an alloy is one ordered cell. All is in VASP, without spin polarisation.", "check_against_measurements": {"summary": "No barrier for electrons was scored against a measurement in this family. Five between dichalcogenides of Mo, W or Pt were missed by 0.07 eV on average (Baranowski 2017, Li 2021, Catanzaro 2023, Zhao 2024, Zhang 2025). The one that was found for another sheet, from MoS₂ into BN, is converted from two measurements for holes that disagree (Xing 2020, Huberich 2026), and the calculation is 1.3 eV under their mean. The barrier for holes failed its check, mostly through doubtful measurements that it missed by up to 2.8 eV, as from WSe₂ into SnS₂ (Zribi 2019). It was 0.4 to 0.5 eV too small into BN from three dichalcogenides (Ulstrup 2019, Sushko 2020, Magorrian 2022), and 0.4 too large from MoSe₂ into PbI₂ (Xiao 2020). From WS₂ into GaS it is 0.97 eV, against 0.58 for stoichiometric GaS and 0.92 for a sulphur-poor film (Lu 2021). The least change below is a guess from those misses. No binding energy was checked.", "properties": {"barrier for electrons": {"bar": "unchecked", "least_change_taken_as_resolved": "0.6 eV"}}, "failed": {"barrier for holes": "an error in a change of 1.12 eV, against a bar of 0.35 and 1.07 for predicting no change, mostly through three doubtful measurements among nine"}}, "caution": "Some of these results are doubtful; see the notes after them.", "first": {"name": "ZnPS3", "formula": "ZnPS3", "structure_type": "a honeycomb of cations around pairs of P, like FePS₃", "edges_against_the_facing_vacuum_eV": {"r2SCAN": {"valence": -6.322, "conduction": -3.535}, "HSE06": {"valence": -6.744, "conduction": -3.314}, "HSE06_with_spin_orbit_shift": {"valence": -6.748, "conduction": -3.318}}, "edges_in_this_cell's_zone": ["K", "Γ"], "gap_eV": 3.43, "least_direct_gap_eV": 3.683, "vacuum_rise_from_far_to_facing_side_eV": 0.0, "before_relaxing": {"symbols": ["Zn", "P", "S", "Zn", "P", "S", "S", "S", "S", "S"], "cell": [[6.01046, -0.0, 0.0], [-3.00523, 5.205211, 0.0], [0.0, 0.0, 17.233791]], "positions": [[-0.002636, 3.471663, 8.616895], [-0.002636, 0.001522, 7.511393], [1.977072, 0.001522, 7.0], [3.002595, 1.736592, 8.616895], [3.002595, 5.206733, 9.722397], [3.992448, 3.492256, 10.233791], [0.987218, 1.715998, 10.233791], [1.022887, 5.206733, 10.233791], [2.012741, 3.492256, 7.0], [-0.992489, 1.715998, 7.0]]}, "relaxed": {"symbols": ["Zn", "P", "S", "Zn", "P", "S", "S", "S", "S", "S"], "cell": [[5.941912, 0.0, 0.0], [-2.970956, 5.145847, 0.0], [0.0, 0.0, 17.199653]], "positions": [[-0.002606, 3.432069, 8.599826], [5.939306, 0.001505, 7.505527], [1.957733, 0.001505, 6.999999], [2.96835, 1.716787, 8.599826], [5.939306, 0.001505, 9.694125], [3.948519, 3.449649, 10.199653], [0.977563, 1.699208, 10.199653], [3.978968, 0.001505, 10.199653], [1.988181, 3.449649, 6.999999], [4.959137, 1.699208, 6.999999]]}}, "second": {"name": "TiNBr", "formula": "TiNBr", "structure_type": "rectangular, like FeOCl", "edges_against_the_facing_vacuum_eV": {"r2SCAN": {"valence": -6.545, "conduction": -5.611}, "HSE06": {"valence": -6.939, "conduction": -5.342}, "HSE06_with_spin_orbit_shift": {"valence": -6.931, "conduction": -5.334}}, "edges_in_this_cell's_zone": ["Γ", "Γ"], "gap_eV": 1.597, "least_direct_gap_eV": 1.597, "vacuum_rise_from_far_to_facing_side_eV": -0.0, "before_relaxing": {"symbols": ["Ti", "Ti", "N", "Br", "N", "Br"], "cell": [[3.349, 0.0, 0.0], [0.0, 3.927, 0.0], [0.0, 0.0, 19.49912]], "positions": [[0.0, 0.0, 10.41612], [1.6745, 1.9635, 9.083], [0.0, 1.9635, 10.16616], [1.6745, 0.0, 12.49912], [1.6745, 0.0, 9.33296], [0.0, 1.9635, 7.0]]}, "relaxed": {"symbols": ["Ti", "Ti", "N", "Br", "N", "Br"], "cell": [[3.354744, 0.0, 0.0], [0.0, 3.920715, 0.0], [0.0, 0.0, 19.479949]], "positions": [[0.0, 0.0, 10.496397], [1.677372, 1.960358, 8.983553], [0.0, 1.960358, 10.085304], [1.677372, 0.0, 12.479949], [1.677372, 0.0, 9.394645], [0.0, 1.960358, 7.0]]}}, "alignment": "type II, with electrons in TiNBr and holes in ZnPS₃, 1.40 eV apart", "barriers_from_first_into_second_eV": {"electron": -2.029, "hole": 0.196}, "stack": {"principal_strains": [[-0.0051, -0.011], [0.0114, 0.0052]], "spacing_A": 3.525, "rigid_binding_meV_per_A2": 12.01, "rise_of_second_sheet_by_the_dipole_eV": -0.013, "before_relaxing": {"symbols": ["Zn", "P", "S", "Zn", "P", "S", "S", "S", "S", "S", "Zn", "P", "S", "Zn", "P", "S", "S", "S", "S", "S", "Zn", "P", "S", "Zn", "P", "S", "S", "S", "S", "S", "Zn", "P", "S", "Zn", "P", "S", "S", "S", "S", "S", "Ti", "Ti", "N", "Br", "N", "Br", "Ti", "Ti", "N", "Br", "N", "Br", "Ti", "Ti", "N", "Br", "N", "Br", "Ti", "Ti", "N", "Br", "N", "Br", "Ti", "Ti", "N", "Br", "N", "Br", "Ti", "Ti", "N", "Br", "N", "Br", "Ti", "Ti", "N", "Br", "N", "Br", "Ti", "Ti", "N", "Br", "N", "Br", "Ti", "Ti", "N", "Br", "N", "Br"], "cell": [[10.178598, 0.0, 0.0], [-0.0, 11.823141, 0.0], [0.0, 0.0, 26.054603]], "positions": [[6.788708, 5.911571, 8.599827], [0.002976, 5.91157, 7.505528], [3.413228, 7.892191, 7.0], [3.395842, 5.911571, 8.599827], [0.002976, 5.91157, 9.694126], [3.413229, 3.930949, 10.199654], [5.092275, 6.917027, 10.199654], [1.682023, 6.886734, 10.199654], [5.092275, 4.906113, 7.0], [1.682023, 4.936406, 7.0], [1.699409, 2.955786, 8.599827], [5.092275, 2.955785, 7.505528], [8.502527, 4.936406, 7.0], [8.485141, 2.955785, 8.599827], [5.092275, 2.955785, 9.694126], [8.502528, 0.975164, 10.199654], [0.002976, 3.961242, 10.199654], [6.771322, 3.930949, 10.199654], [0.002976, 1.950328, 7.0], [6.771322, 1.980621, 7.0], [6.788708, 0.0, 8.599827], [0.002976, -0.0, 7.505528], [3.413228, 1.980621, 7.0], [3.395842, -0.0, 8.599827], [0.002976, -0.0, 9.694126], [3.413228, 9.84252, 10.199654], [5.092276, 1.005457, 10.199654], [1.682023, 0.975164, 10.199654], [5.092275, 10.817684, 7.0], [1.682023, 10.847977, 7.0], [1.699409, 8.867356, 8.599827], [5.092275, 8.867356, 7.505528], [8.502527, 10.847976, 7.0], [8.485141, 8.867356, 8.599827], [5.092275, 8.867356, 9.694126], [8.502528, 6.886735, 10.199654], [0.002976, 9.872813, 10.199654], [6.771322, 9.84252, 10.199654], [0.002976, 7.861898, 7.0], [6.771322, 7.892191, 7.0], [0.31, 0.17, 15.558206], [2.006433, 2.140524, 17.07105], [0.31, 2.140524, 15.969299], [2.006433, 0.17, 13.574654], [2.006433, 0.17, 16.659958], [0.31, 2.140524, 19.054603], [0.31, 4.111047, 15.558206], [2.006433, 6.081571, 17.07105], [0.31, 6.081571, 15.969299], [2.006433, 4.111047, 13.574654], [2.006433, 4.111047, 16.659958], [0.31, 6.081571, 19.054603], [0.31, 8.052094, 15.558206], [2.006433, 10.022618, 17.07105], [0.31, 10.022618, 15.969299], [2.006433, 8.052094, 13.574654], [2.006433, 8.052094, 16.659958], [0.31, 10.022618, 19.054603], [3.702866, 0.17, 15.558206], [5.399299, 2.140524, 17.07105], [3.702866, 2.140524, 15.969299], [5.399299, 0.17, 13.574654], [5.399299, 0.17, 16.659958], [3.702866, 2.140524, 19.054603], [3.702866, 4.111047, 15.558206], [5.399299, 6.081571, 17.07105], [3.702866, 6.081571, 15.969299], [5.399299, 4.111047, 13.574654], [5.399299, 4.111047, 16.659958], [3.702866, 6.081571, 19.054603], [3.702866, 8.052094, 15.558206], [5.399299, 10.022618, 17.07105], [3.702866, 10.022618, 15.969299], [5.399299, 8.052094, 13.574654], [5.399299, 8.052094, 16.659958], [3.702866, 10.022618, 19.054603], [7.095732, 0.17, 15.558206], [8.792165, 2.140524, 17.07105], [7.095732, 2.140524, 15.969299], [8.792165, 0.17, 13.574654], [8.792165, 0.17, 16.659958], [7.095732, 2.140524, 19.054603], [7.095732, 4.111047, 15.558206], [8.792165, 6.081571, 17.07105], [7.095732, 6.081571, 15.969299], [8.792165, 4.111047, 13.574654], [8.792165, 4.111047, 16.659958], [7.095732, 6.081571, 19.054603], [7.095732, 8.052094, 15.558206], [8.792165, 10.022618, 17.07105], [7.095732, 10.022618, 15.969299], [8.792165, 8.052094, 13.574654], [8.792165, 8.052094, 16.659958], [7.095732, 10.022618, 19.054603]]}, "relaxed": {"symbols": ["Zn", "P", "S", "Zn", "P", "S", "S", "S", "S", "S", "Zn", "P", "S", "Zn", "P", "S", "S", "S", "S", "S", "Zn", "P", "S", "Zn", "P", "S", "S", "S", "S", "S", "Zn", "P", "S", "Zn", "P", "S", "S", "S", "S", "S", "Ti", "Ti", "N", "Br", "N", "Br", "Ti", "Ti", "N", "Br", "N", "Br", "Ti", "Ti", "N", "Br", "N", "Br", "Ti", "Ti", "N", "Br", "N", "Br", "Ti", "Ti", "N", "Br", "N", "Br", "Ti", "Ti", "N", "Br", "N", "Br", "Ti", "Ti", "N", "Br", "N", "Br", "Ti", "Ti", "N", "Br", "N", "Br", "Ti", "Ti", "N", "Br", "N", "Br"], "cell": [[10.178598, 0.0, 0.0], [0.0, 11.823141, 0.0], [0.0, 0.0, 26.196216]], "positions": [[6.792688, 5.912328, 8.604896], [0.002895, 5.912141, 7.510136], [3.402726, 7.88808, 7.001526], [3.397639, 5.912705, 8.60495], [0.003243, 5.90906, 9.702936], [3.404537, 3.936775, 10.214811], [5.09124, 6.90637, 10.209424], [1.693503, 6.889586, 10.212518], [5.092506, 4.913372, 7.002188], [1.693333, 4.931196, 7.00095], [1.703027, 2.957061, 8.604681], [5.092641, 2.957383, 7.509866], [8.492245, 4.931096, 7.0], [8.485825, 2.956672, 8.604877], [5.093866, 2.955875, 9.702151], [8.490324, 0.985334, 10.204863], [0.00614, 3.953092, 10.211506], [6.786682, 3.935214, 10.212072], [0.003198, 1.956297, 7.00148], [6.782148, 1.975572, 7.000048], [6.793194, 0.001439, 8.604951], [0.002844, 0.001079, 7.510626], [3.403, 1.976212, 7.00055], [3.397071, 0.001521, 8.604982], [0.00293, -0.000774, 9.703581], [3.403751, 9.84836, 10.221712], [5.09091, 0.999764, 10.207653], [1.692425, 0.985483, 10.206774], [5.092508, 10.82458, 7.003815], [1.693254, 10.842008, 7.00241], [1.703154, 8.86854, 8.60656], [5.092414, 8.86869, 7.512665], [8.492053, 10.842104, 7.001342], [8.486069, 8.868487, 8.606508], [5.093271, 8.866462, 9.707409], [8.489894, 6.889237, 10.21121], [0.004063, 9.867531, 10.220857], [6.783878, 9.847437, 10.221074], [0.003082, 7.868938, 7.003699], [6.782253, 7.887431, 7.001582], [0.308673, 0.169161, 15.720744], [2.005333, 2.139645, 17.215264], [0.310162, 2.140564, 16.129941], [2.008784, 0.165439, 13.740896], [2.006143, 0.169841, 16.805268], [0.308474, 2.140041, 19.195501], [0.310115, 4.110869, 15.718784], [2.004809, 6.081339, 17.2152], [0.309188, 6.081306, 16.130385], [2.002716, 4.111776, 13.735212], [2.005754, 4.11078, 16.80418], [0.309692, 6.081133, 19.195458], [0.308866, 8.0521, 15.719738], [2.005636, 10.022847, 17.216303], [0.309424, 10.02206, 16.131581], [2.007072, 8.05528, 13.738777], [2.006483, 8.05212, 16.805256], [0.309619, 10.022858, 19.196216], [3.701448, 0.169027, 15.720406], [5.398097, 2.140225, 17.215087], [3.702909, 2.140393, 16.129961], [5.401373, 0.165587, 13.740555], [5.399121, 0.16981, 16.805116], [3.701299, 2.139986, 19.195547], [3.701928, 4.111009, 15.719348], [5.397723, 6.081528, 17.214813], [3.701902, 6.081304, 16.130189], [5.395233, 4.112214, 13.735021], [5.398613, 4.110664, 16.803749], [3.702538, 6.081138, 19.195459], [3.70043, 8.052275, 15.720272], [5.398537, 10.021997, 17.216084], [3.702192, 10.022208, 16.13149], [5.399627, 8.054769, 13.738513], [5.399343, 8.052188, 16.804727], [3.702489, 10.022891, 19.196203], [7.092889, 0.16897, 15.720707], [8.790998, 2.139472, 17.21515], [7.095882, 2.140368, 16.129724], [8.794929, 0.165431, 13.740805], [8.791783, 0.169834, 16.805061], [7.09414, 2.140004, 19.195541], [7.096551, 4.110933, 15.719524], [8.79069, 6.081254, 17.215188], [7.095013, 6.081317, 16.129958], [8.788466, 4.111638, 13.735032], [8.79138, 4.110724, 16.804126], [7.095411, 6.08112, 19.195466], [7.09583, 8.052161, 15.720431], [8.791456, 10.023095, 17.216205], [7.095199, 10.022252, 16.131426], [8.792881, 8.055501, 13.738629], [8.792051, 8.052149, 16.805166], [7.095346, 10.022885, 19.196181]]}}, "notes_on_the_results": {"warnings": ["One barrier is too near zero for this method to settle the type of alignment."]}, "run_times": ["r²SCAN+rVV10 relaxation of a free sheet in VASP, on 6×6 k-points (10 atoms): 965 s on 16 vCPUs (AMD EPYC).", "r²SCAN and HSE06 bands of a free sheet in VASP, on 6×6 k-points (10 atoms): 198 s on 60 vCPUs (AMD EPYC).", "r²SCAN bands of a free sheet with spin–orbit coupling in VASP, on 6×6 k-points (10 atoms): 126 s on 60 vCPUs (Intel Xeon).", "r²SCAN+rVV10 relaxation of a free sheet in VASP, on 10×8 k-points (6 atoms): 735 s on 16 vCPUs (AMD EPYC).", "r²SCAN and HSE06 bands of a free sheet in VASP, on 14×12 k-points (6 atoms): 1,091 s on 16 vCPUs (Intel Xeon).", "r²SCAN bands of a free sheet with spin–orbit coupling in VASP, on 28×24 k-points (6 atoms): 1,035 s on 16 vCPUs (AMD EPYC).", "r²SCAN+rVV10 search for the stack's spacing in VASP, on 2×2 k-points (94 atoms): 3,458 s on 60 vCPUs (Intel Xeon).", "r²SCAN+rVV10 relaxation of the stack in VASP, on 2×2 k-points (94 atoms): 998 s on 60 vCPUs (Intel Xeon).", "r²SCAN+rVV10 energy and dipole of the stack in VASP, on 2×2 k-points (94 atoms): 567 s on 60 vCPUs (Intel Xeon).", "r²SCAN+rVV10 energy and dipole of the stack's lower sheet in VASP, on 2×2 k-points (40 atoms): 1,833 s on 60 vCPUs (AMD EPYC).", "r²SCAN+rVV10 energy and dipole of the stack's upper sheet in VASP, on 2×2 k-points (54 atoms): 274 s on 60 vCPUs (Intel Xeon)."]}